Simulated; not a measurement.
{"formula": "PdSnS", "space_group": "Pca2_1", "property": "Seebeck coefficient against doping and temperature", "of": {"carriers": "electrons"}, "method": {"name": "Boltzmann equation at a constant relaxation time, on HSE06's bands with spin–orbit coupling, as our own script fitted them to its levels and r²SCAN's", "program": "The DFT code and BoltzTraP2 26.3.1", "known_error": "In our tests on 16 doped crystals with gaps under 1 eV in r²SCAN, it missed 66 measured coefficients by 20 μV/K in the median, and nine in ten by under 70."}, "notes": ["The undoped values hang on the gap, and the coefficient above all on the assumption that electrons and holes have the same relaxation time. At 300 K they hold only for a perfect crystal, since a real one's defects can outnumber so few carriers.", "Each mass is that of one parabolic band with as many electrons and the same conductivity or Seebeck coefficient. Those are of the electrons alone, and count the undoped crystal's own among them.", "The values without an axis are for grains of all orientations side by side.", "While one sign of carrier conducts, the coefficient depends on how the relaxation time changes with energy, and not on its length. The second set of values has scattering in proportion to the density of states, which in doped crystals missed measurements by more, nearly always falling short, and sometimes had the wrong sign.", "The highest power factor is sought among the dopings of 10¹⁷ to 10²¹ per cm³ that give the coefficient the carriers' own sign, and leave the Fermi level within 0.5 eV of the gap.", "Doping only moves the Fermi level in the static crystal's bands, which is crude at 10²¹ per cm³. Phonon drag and polarons are left out, and whether the crystal can be so doped or so heated isn't calculated."], "caution": "Some of these results are doubtful; see the notes after them.", "structure": {"cell": {"a": 6.181, "b": 6.186, "c": 6.15}, "sites": [["Pd", "4a", 0.0062, 0.2346, 0], ["Sn", "4a", 0.1128, 0.6354, 0.1096], ["S", "4a", 0.1228, 0.1299, 0.3764]], "relaxed_in": "r²SCAN", "starting_structure": "a calculated one from the Open Quantum Materials Database"}, "values": {"net_doping_per_cm3": [1e+18, 1e+19, 1e+20, 1e+21], "seebeck_coefficient_microvolt_per_K": {"300 K": [-407, -226, -99, -31], "600 K": [-194, -317, -177, -63], "900 K": [-98, -165, -222, -92]}, "seebeck_coefficient_with_scattering_by_density_of_states_microvolt_per_K": {"300 K": [-305, -126, -38, -10], "600 K": [-274, -229, -90, -20], "900 K": [-184, -194, -136, -33]}, "seebeck_coefficient_by_axis_microvolt_per_K": {"a": {"300 K": [-407, -225, -99, -26], "600 K": [-322, -330, -175, -58], "900 K": [-223, -255, -224, -89]}, "b": {"300 K": [-406, -225, -100, -36], "600 K": [-1, -288, -182, -69], "900 K": [61, -28, -218, -97]}, "c": {"300 K": [-407, -226, -99, -32], "600 K": [-278, -326, -175, -62], "900 K": [-176, -223, -223, -91]}}, "conductivity_over_relaxation_time_1e18_per_ohm_m_s": {"300 K": [0.14, 1.4, 10, 66], "600 K": [0.41, 1.1, 9.0, 64], "900 K": [2.2, 2.4, 8.3, 60]}, "conductivity_over_relaxation_time_by_axis_1e18_per_ohm_m_s": {"a": {"300 K": [0.14, 1.4, 10, 62], "600 K": [0.35, 1.1, 9.0, 59], "900 K": [1.7, 2.1, 8.1, 57]}, "b": {"300 K": [0.11, 1.1, 7.7, 59], "600 K": [0.43, 0.9, 7.2, 57], "900 K": [2.5, 2.5, 6.9, 54]}, "c": {"300 K": [0.18, 1.6, 12, 78], "600 K": [0.45, 1.3, 11, 75], "900 K": [2.3, 2.7, 10, 71]}}, "undoped_seebeck_coefficient_microvolt_per_K": {"300 K": -266, "600 K": -126, "900 K": -90}, "undoped_seebeck_coefficient_with_scattering_by_density_of_states_microvolt_per_K": {"300 K": -505, "600 K": -262, "900 K": -182}, "undoped_seebeck_coefficient_by_axis_microvolt_per_K": {"a": {"300 K": -470, "600 K": -287, "900 K": -218}, "b": {"300 K": 50, "600 K": 88, "900 K": 71}, "c": {"300 K": -420, "600 K": -230, "900 K": -169}}, "undoped_conductivity_over_relaxation_time_1e18_per_ohm_m_s": {"300 K": 0.0044, "600 K": 0.38, "900 K": 2.2}, "undoped_conductivity_over_relaxation_time_by_axis_1e18_per_ohm_m_s": {"a": {"300 K": 0.0037, "600 K": 0.31, "900 K": 1.7}, "b": {"300 K": 0.0047, "600 K": 0.43, "900 K": 2.5}, "c": {"300 K": 0.0047, "600 K": 0.4, "900 K": 2.3}}, "undoped_carriers_of_each_sign_per_cm3": {"300 K": 2.1e+16, "600 K": 2.4e+18, "900 K": 1.6e+19}, "fermi_level_above_the_conduction_band_bottom_eV": {"300 K": [-0.05, 0.02, 0.12, 0.36], "600 K": [-0.12, -0.05, 0.09, 0.35], "900 K": [-0.12, -0.1, 0.04, 0.33]}, "conductivity_mass_in_electron_masses": {"300 K": [0.2, 0.21, 0.28, 0.43], "600 K": [0.27, 0.27, 0.31, 0.44], "900 K": [0.33, 0.33, 0.35, 0.47]}, "seebeck_mass_in_electron_masses": {"300 K": [0.51, 0.56, 0.77, 1.0], "600 K": [0.73, 0.74, 0.85, 1.1], "900 K": [0.87, 0.87, 0.92, 1.1]}, "highest_power_factor_over_relaxation_time_1e10_W_per_m_K2_s": {"300 K": 9.9, "600 K": 32, "900 K": 56}, "doping_at_that_power_factor_per_cm3": {"300 K": 9e+19, "600 K": 3e+20, "900 K": 5e+20}, "seebeck_coefficient_at_that_power_factor_microvolt_per_K": {"300 K": -103, "600 K": -115, "900 K": -132}, "gap_of_these_bands_eV": 0.33}, "ground_state": {"method": "r²SCAN", "program": "dft", "energy_above_hull_meV_per_atom": 0, "magnetic_order": "none"}, "notes_on_the_results": {"notes": ["The bands are r²SCAN's, corrected by a fit to HSE06's own levels at 38 k-points. Near the edges the fit misses a point that is left out of it by about 7 meV, on average.", "The bands have a gap of 0.33 eV, against a gap of 0.17 eV in r²SCAN with spin–orbit coupling.", "Within 0.3 eV of their bottom, the conduction bands have minima at a point near k = (0.38, 0.5, 0.35) (4 valleys, in one spin–orbit branch), at a point near k = (0.37, 0.5, 0.35) (4 valleys, in one spin–orbit branch, 0.02 eV higher), at a point near k = (0, 0.08, 0) (2 valleys, in one spin–orbit branch, 0.06 eV higher), at a point near k = (0.12, 0, 0) (2 valleys, in one spin–orbit branch, 0.20 eV higher) and further off at other points. Here k is in the reciprocal axes of the conventional cell. Valleys with a barrier of under 15 meV between them count as one. Where the coupling parts the spins, a valley that is named for a point may lie beside it. Where two bands cross, the interpolation can make the crossing look like a valley.", "The sums count the calculated bands' states within 1.2 eV of the band edges, with BoltzTraP2's limit on the Fermi function's argument (fd._FD_XMAX) set to 60. For the second set, our script finds the mean squared velocity at each energy in bins of 0.005 meV, on up to eight randomly shifted k-meshes.", "BoltzTraP2 interpolated the bands from 584 k-points that symmetry leaves distinct, and misses further points near the edges by about 3 meV. As a check, the sums were repeated with those further points in the interpolation, with other random shifts. That changes the given tables of Seebeck coefficients and conductivities by 1% or less, with a coefficient's size taken as at least 86 μV/K and at most 500.", "The undoped crystal's own electrons and holes change the coefficient by 10 μV/K or more up to 10¹⁹ per cm³ at 600 K and up to 10²⁰ at 900 K, and the second set's often at heavier doping and lower temperature too. Those values hang on the gap, and on giving electrons and holes the same relaxation time.", "The remaining notes are on the crystal's structure and ground state.", "In r²SCAN, a gap as narrow as this crystal's is often half the real one, or less."]}, "run_times": {"this_property": ["r²SCAN+SOC single point with band energies, 10 runs (12 atoms, 96 k-points): from 22 s (bands at 8 k-points) to 50 s (bands at 94 k-points) on 16 vCPUs (AMD EPYC), summing to 6.8 min.", "Gaussian-process model of a hybrid's correction to the bands, 3 runs: 3 to 5 s each on 4 vCPUs (Intel Xeon), summing to 12 s.", "HSE06+SOC single point with band energies, 3 runs (12 atoms, 3×3×3 k-mesh, light settings): from 83 s (bands at 9 k-points) to 96 s (bands at 12 k-points) on 32 vCPUs (AMD EPYC), summing to 4.5 min.", "BoltzTraP2, band interpolation and Boltzmann transport, 2 runs (12 atoms, 24 bands): 48 s (584 irreducible k-points) and 55 s (620 irreducible k-points) on 4 vCPUs (AMD EPYC).", "BoltzTraP2, band interpolation and search for valleys (12 atoms, 24 bands, 584 irreducible k-points): 12 s on 4 vCPUs (Intel Xeon).", "Together these used 4.4 vCPU-hours."]}}